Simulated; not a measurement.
{"property": "capture of carriers at a defect's level", "host": "β-Si₃N₄", "formula": "Si3N4", "space_group": "P6_3/m", "defect": "Sb on a site of N", "symbol": "Sb_N", "level": "(+3/+2)", "lies_on": "site 2 of N's 2 kinds (3 Si at a mean 1.74 Å in the crystal)", "series": ["Capture at the levels of Sb_N in β-Si₃N₄", "Capture at the (+3/+2) level of Sb_N in β-Si₃N₄, alone and with a neighbouring defect", "Capture at the (+3/+2) level of defects on a site of N in β-Si₃N₄", "Capture at the (+3/+2) level of Sb on an anion's site, in several hosts"], "method": "Every value is calculated by DFT, and not measured, in our plane-wave PAW DFT code. Each is under its method's name: the screened hybrid HSE06; DD-r²SCAN, which is r²SCAN with a share of 1/ε∞ = 0.248 of unscreened exact exchange; the middle-range hybrid HISS; or plain r²SCAN, whose gap is too narrow. The cell has 168 sites, on r²SCAN's lattice, with one mean-value k-point and smooth cutoffs centred on 480 eV (HSE06 and HISS) and 510 eV (DD-r²SCAN and r²SCAN). Each charge's start came from a search of many sites, shapes and spins in r²SCAN and HSE06. HSE06 relaxed those starts. To find two states that a downhill path joins, one charge's structure is then given the other charge and relaxed. Each method relaxed both states at those spins, and followed each along the line through the minima, with closed shells kept unpolarised. Lower electronic states were searched for at both minima's structures, and not at the other points. The points take a looser SCF tolerance than the default, which moved a test's energy by under 0.2 meV. Where the carrier leaves its orbital on the defect, the difference of the two curves is extended as a straight line. Levels have Kumagai and Oba's correction (Phys. Rev. B 89, 195205), and count from that method's own band edges. The ions beyond the cell are added, as a second vibration that a point charge displaces, to the relaxation energies, Huang–Rhys factors, light, barriers and cross-sections. Cross-sections follow Alkauskas, Yan and Van de Walle (Phys. Rev. B 90, 075202), on each method's anharmonic curves. All take HSE06's electron–phonon coupling with the bands within 26 meV of the edge, uncorrected for the cell's charge, and a point charge's Sommerfeld factor at HSE06's harmonic mean mass. That analysis is by our own code. There is no spin–orbit coupling, dispersion term, vibrational entropy or narrowing of the gap by vibrations.", "lab_check": {"result": "This kind missed most of the marks that were set before it was compared with measurements. Only its levels passed. The figures are HSE06's, mostly for Si, Ge and GaN, and no gate oxide or silicon nitride was checked.", "levels": "Passed in HSE06 and DD-r²SCAN, and missed in the other two. 55 of 57 were found, and missed by 0.13 eV on average (10% of the gap), and by up to 0.67. DD-r²SCAN's missed by 0.13, HISS's by 0.18 and r²SCAN's by 0.28. Differences within a host missed by 0.14 eV, which is 90% of their mean size, though those over 0.2 eV had the right sign in 93% of pairs. The only three in oxides (Ga₂O₃ and ZnO) were all about 0.4 eV too shallow (34 to 71% of their depth). HSE06's gaps of GaN and AlN are 8% too narrow, and the other hybrids' 5 to 16% too wide. Oxides' gaps may be further off.", "relaxation_energies": "Missed. 20 were too large by 0.17 eV on average (53% of the measured mean), as an offset and not a factor, and the other hybrids' were larger still. In GaN about 0.07 eV of that comes from how the measured ones are defined. Changes within a host were good to 28%, and those over 0.1 eV had the right sign in 96% of pairs. Ten phonon energies were 37% too low, largely as they leave out the ions beyond the cell.", "light": "Missed. All 16 energies were too low, by 0.45 eV on average (17%; DD-r²SCAN's missed by 12% and HISS's by 11%) and by up to 1.3 in ZnO, though changes over 0.2 eV within a host all had the right sign. Ten widths in GaN were within 11% on average, but their order was unreliable.", "cross_sections": "Missed badly. 30 of 44 got a value. The 16 that release under three times their relaxation energy were off by a median factor of 10, and by up to 10⁵. The other 14 were off by a median factor of about 6,000, and by up to 10¹⁰ or more, nearly all too low, as were all 7 at attractive centres.", "barriers": "Missed. The cross-sections' own had a value for only 11, which missed by 0.02 eV on average, or as much as their size. Of the 16 classical barriers on the curves, 8 were under 0.1 eV, and the rest were 0.12 to 2.3 eV. So a high barrier or a small cross-section here doesn't show that the real capture is slow."}, "known_error": "A random sample, of 69 levels of 25 defects, was repeated in HSE06 in a cell about twice as large, at one k-point. In gaps over 2 eV the levels moved by 0.3% of the gap on average, the relaxation energies by 1.5% of their mean and the barriers by 5% of theirs. In narrower gaps those were 1.3%, 7% and 27%, the last mostly in a few cases. Cross-sections typically moved under twofold, but at worst by over 10⁵ (in Ge). By the later, fuller set of those repeats, about one in nine distances between the minima, and one in seven Huang–Rhys factors, moved by 10% or more. Searching 26 crossings in all coordinates changed their barriers by about 20% of their mean, and lowered 5 by over 0.1 eV. In a small cell, VASP's HSE06 repeated 172 sums of the two relaxation energies to 0.3% of their mean in the wider gaps, and to 0.5% in the narrower. In one more it ended in another electronic state, and was 55% higher. A barrier that rests on an extended curve is rough. Searching 47 defects again, with three times the random moves, found a state that was over 0.1 eV lower at 5 of their 154 stable charges (3%), all in oxides.", "definitions": "Q is the mass-weighted distance along the straight line from the higher charge's minimum (x = 0) to the lower's (x = 1). A charge's relaxation energy is its energy at the other's structure above its own minimum. Its phonon energy is from the cell's curvature along Q about that minimum, and its Huang–Rhys factor counts the phonons in its relaxation. A barrier on the curves is the least classical energy at which the two states meet, with the carrier at its band's edge. Tunnelling or a crossing off the line can make a real activation energy far lower, and a repulsive centre's field adds to it. Marcus's is (released − λ)²/4λ, for the mean relaxation energy λ, where the two are within twofold. A capture is inverted if it releases more than the final charge's relaxation energy. Light's energies are vertical ones, between the level and that band's edge. They're given where they lie in the gap and both charges keep the carrier on the defect, and don't show that it glows. A width is at half height, for a Gaussian. It takes one vibration along the line for all those in the cell, and so is narrower than they would give wherever soft and stiff ones both take part. A cross-section is for direct capture by many phonons alone, into one final structure, and is the coefficient over √(3kT/m), with the density-of-states mass. It leaves out capture through excited or hydrogen-like states, other vibrations, Auger capture and light, so a real one can be far larger. The carrier is taken to be in its band, though many oxides trap holes by themselves. A host's atom between the sites, with an empty site beside it, has sometimes just swung aside by about 1 Å, with its bonds whole. A small v is a vacancy.", "notes_with_values_in_HSE06_unless_they_name_another_method": ["Some of these results are doubtful; see the notes after them."], "band_gap_eV": {"HSE06": 5.77, "DD-r²SCAN": 6.95, "HISS": 6.62, "r²SCAN": 4.99}, "level_above_valence_band_eV": {"HSE06": 0.52, "DD-r²SCAN": 1.02, "HISS": 0.88, "r²SCAN": 0.02}, "distance_between_the_minima_u½Å": {"HSE06": 2.08, "DD-r²SCAN": 2.0, "HISS": 2.01, "r²SCAN": 2.06}, "longest_move_of_an_atom_Å": {"HSE06": 0.16, "DD-r²SCAN": 0.15, "HISS": 0.15, "r²SCAN": 0.16}, "part_of_each_relaxation_energy_from_ions_beyond_the_cell_eV": 0.21, "states": [{"charge": 3, "net_spin_μB": 1, "structure_in_HSE06": "One Si lies between the sites, with 4 N at 1.66 to 1.82 Å and 1 Si at 2.45 Å. One Sb lies between the sites, with 6 N at 2.46 to 2.99 Å and 4 Si at 2.63 to 2.95 Å. A 4-fold site of Si is empty, 1.04 Å from the Si and 2.03 Å from the Sb. A 3-fold site of N is empty, 2.77 Å from the Si and 1.65 Å from the Sb. The two empty sites are 1.73 Å apart. Those two atoms are 2.88 Å apart.", "relaxation_energy_eV": {"HSE06": 0.79, "DD-r²SCAN": 0.83, "HISS": 0.87, "r²SCAN": 0.72}, "phonon_energy_meV": {"HSE06": 33, "DD-r²SCAN": 36, "HISS": 37, "r²SCAN": 32}, "Huang_Rhys_factor": {"HSE06": 19.0, "DD-r²SCAN": 19.0, "HISS": 20.0, "r²SCAN": 18.0}}, {"charge": 2, "net_spin_μB": 0, "structure_in_HSE06": "One Si lies between the sites, with 4 N at 1.66 to 1.83 Å and 1 Si at 2.45 Å. One Sb lies between the sites, with 4 Si at 2.48 to 2.93 Å and 6 N at 2.54 to 3.06 Å. A 4-fold site of Si is empty, 1.06 Å from the Si and 1.97 Å from the Sb. A 3-fold site of N is empty, 2.78 Å from the Si and 1.49 Å from the Sb. The two empty sites are 1.73 Å apart. Those two atoms are 2.87 Å apart.", "relaxation_energy_eV": {"HSE06": 0.84, "DD-r²SCAN": 0.88, "HISS": 0.91, "r²SCAN": 0.79}, "phonon_energy_meV": {"HSE06": 36, "DD-r²SCAN": 38, "HISS": 39, "r²SCAN": 35}, "Huang_Rhys_factor": {"HSE06": 19.0, "DD-r²SCAN": 19.0, "HISS": 20.0, "r²SCAN": 18.0}}], "electron_capture": {"reaction": "Sb_N(+3) + e⁻ → Sb_N(+2)", "centre": "attractive", "energy_released_eV": {"HSE06": 5.25, "DD-r²SCAN": 5.93, "HISS": 5.74, "r²SCAN": 4.97}, "barrier_on_the_curves_eV": {"HSE06": "over 2.5", "DD-r²SCAN": "over 2.5", "HISS": "over 2.5", "r²SCAN": "over 2.5"}, "Marcus's_barrier_eV": {"HSE06": "over 2.5", "DD-r²SCAN": "over 2.5", "HISS": "over 2.5", "r²SCAN": "over 2.5"}, "emitted_light_eV": {"HSE06": 4.4, "DD-r²SCAN": 5.05, "HISS": 4.83, "r²SCAN": 4.18}, "its_width_at_0_K_eV": {"HSE06": 0.52, "DD-r²SCAN": 0.53, "HISS": 0.54, "r²SCAN": 0.51}, "absorbed_light_that_frees_the_carrier_eV": {"DD-r²SCAN": 6.76, "HISS": 6.61}, "doubts_on_the_cross_section": "In HSE06 the capture releases over three times its relaxation energy, where one vibration gives far too little, and other routes usually take over. An attractive centre often captures much faster through its hydrogen-like states.", "direct_multiphonon_cross_section_at_300_K_cm²": {"HSE06": "under 1e-24", "DD-r²SCAN": "under 1e-24", "HISS": "under 1e-24", "r²SCAN": "under 1e-24"}, "in_HSE06": {"coupling_eV_per_u½Å": 0.004, "coupling_taken_at": "Sb_N(+2)", "Sommerfeld_factor_at_300_K": 43.0}}, "hole_capture": {"reaction": "Sb_N(+2) + h⁺ → Sb_N(+3)", "centre": "repulsive", "energy_released_eV": {"HSE06": 0.52, "DD-r²SCAN": 1.02, "HISS": 0.88, "r²SCAN": 0.02}, "barrier_on_the_curves_eV": {"HSE06": 0.02, "DD-r²SCAN": 0.01, "HISS": 0.0}, "Marcus's_barrier_eV": {"HSE06": 0.03, "DD-r²SCAN": 0.01, "HISS": 0.0, "r²SCAN": 0.18}, "emitted_light_eV": {"DD-r²SCAN": 0.19}, "absorbed_light_that_frees_the_carrier_eV": {"HSE06": 1.36, "DD-r²SCAN": 1.9, "HISS": 1.79, "r²SCAN": 0.81}, "doubts_on_the_cross_section": "A point charge overstates the repulsion of so heavy or weakly screened a carrier.", "direct_multiphonon_cross_section_at_300_K_cm²": {"HSE06": 3e-22, "DD-r²SCAN": 4.9e-22, "HISS": 6.2e-22, "r²SCAN": "under 1e-24"}, "its_range_among_the_hybrids_in_decades": 0.3, "in_HSE06": {"coupling_eV_per_u½Å": 0.018, "coupling_taken_at": "Sb_N(+3)", "Sommerfeld_factor_at_300_K": 2.1e-07, "coefficient_at_300_K_cm³_per_s": 3.5e-15, "cross_section_cm²": {"150 K": 3.2e-24, "450 K": 2.5e-21}, "its_activation_energy_near_300_K_eV": 0.15}}, "agreement_between_methods": {"the_level_lies": {"in the gap's lower half": "HSE06, DD-r²SCAN, HISS and r²SCAN"}, "the_lower_barrier_on_the_curves_is": {"the hole's": "HSE06, DD-r²SCAN, HISS and r²SCAN"}, "the_electron's_capture_is": {"inverted": "HSE06, DD-r²SCAN, HISS and r²SCAN"}, "the_hole's_capture_is": {"not inverted": "HSE06 and r²SCAN", "inverted": "DD-r²SCAN and HISS"}, "range_of_λ_among_the_hybrids_as_percent_of_its_mean": 9}, "atoms_in_HSE06": {"orbital_that_takes_the_carrier": "By Löwdin's projections at x = 0.5 and one k-point, which can make like atoms differ, it has 34% on Sb1 (mostly p), 12% on Si2 (mostly p), 11% on Si3 (mostly p), 8% on N5 (mostly p) and 8% on N6 (mostly p), and 3% on the half of the atoms that is furthest from the defect.", "bonds_and_near_distances_that_change_most_Å_from_+3_to_+2": ["Sb1–Si3 2.630 → 2.479", "Si2–Sb1 2.631 → 2.482", "N3–Sb1 2.464 → 2.560", "N2–Sb1 2.460 → 2.538", "N5–Si4 1.762 → 1.733", "N7–Si3 1.692 → 1.720"], "columns": "atom | place at x = 0, in Å from the defect's middle | move to x = 1, in Å | moments at x = 0 and 1, in μB | Bader charges likewise", "nearest_atoms": ["Sb1 | -0.22 1.43 0.00 | -0.12 -0.10 0.00 | 0.32 0.00 | 0.80 0.50", "Si1 | 1.19 -1.07 0.00 | 0.01 -0.01 0.00 | 0.01 0.00 | 3.16 3.16", "N1 | 0.16 -2.37 0.00 | 0.01 -0.01 0.00 | 0.00 0.00 | -2.39 -2.40", "N2 | 1.17 -0.04 -1.40 | 0.04 -0.05 -0.02 | 0.05 0.00 | -2.30 -2.33", "N3 | 1.17 -0.04 1.40 | 0.05 -0.06 0.03 | 0.05 0.00 | -2.30 -2.33", "N4 | 2.70 -2.11 0.00 | 0.02 -0.01 0.00 | 0.00 0.00 | -2.41 -2.42", "Si2 | -2.19 0.66 1.56 | 0.06 0.02 0.03 | 0.11 0.00 | 2.58 2.45", "Si3 | -2.19 0.66 -1.56 | 0.06 0.03 -0.03 | 0.11 0.00 | 2.58 2.45", "N5 | -2.37 2.39 -1.45 | -0.08 0.03 -0.03 | 0.08 0.00 | -2.34 -2.36", "N6 | -2.37 2.38 1.45 | -0.07 0.02 0.02 | 0.08 0.00 | -2.34 -2.36", "N7 | -3.71 -0.06 -1.44 | 0.03 0.01 -0.02 | 0.01 0.00 | -2.37 -2.38", "Si4 | -2.35 3.33 -2.94 | -0.02 0.01 0.00 | 0.01 0.00 | 3.19 3.19"]}, "curves_in_HSE06": {"columns": "x | Q in u½Å | the cell's energy in eV above its own minimum, of Sb_N(+3) | of Sb_N(+2). Brackets mark a point that the curve leaves out, as one charge's electrons are changing their state there or before it, and a dash one that wasn't obtained.", "points": ["-2.29 | -4.76 | 2.573 | 5.558", "-1.63 | -3.38 | 1.375 | 3.808", "-1.04 | -2.16 | 0.586 | 2.425", "-0.49 | -1.02 | 0.135 | 1.360", "0.00 | 0.00 | 0.000 | 0.636", "0.25 | 0.52 | 0.036 | 0.364", "0.50 | 1.04 | 0.145 | 0.164", "0.75 | 1.56 | 0.329 | 0.042", "1.00 | 2.08 | 0.586 | 0.000", "1.46 | 3.03 | 1.240 | 0.146", "1.93 | 4.01 | (2.063) | 0.606", "2.40 | 5.00 | – | 1.403", "2.90 | 6.03 | – | 2.598"]}, "host_crystal": {"primitive_cell_Å": ["0.0000 0.0000 -2.9061", "3.8027 -6.5865 0.0000", "-7.6055 0.0000 0.0000"], "supercell_matrix": [[0, 2, 1], [0, 1, -1], [-4, -1, 0]], "nearest_image_Å": 13.2, "means_over_directions_in_r²SCAN": {"optical_permittivity": 4.02, "static_permittivity": 7.75, "mean_longitudinal_optical_phonon_meV": 130}, "masses_of_one_band_and_valley_in_HSE06": {"electron": {"density_of_states": 0.71, "harmonic_mean": 0.47}, "hole": {"density_of_states": 1.0, "harmonic_mean": 0.96}}}, "notes_on_the_results": {"notes_with_values_in_HSE06_unless_they_name_another_method": ["In Sb_N(+3), Sb has left its site.", "This Sb_N(+2) lies 0.05 eV above the lowest that was found at that charge, which lies on site 1 of N's 2 kinds (3 Si at a mean 1.73 Å in the crystal). The level between the two charges' lowest states, which needs a change of site, is at 0.47 eV from the valence band's edge.", "In Sb_N(+2), Sb has left its site.", "When the lowest Sb_N(+2) was given a hole, it relaxed to a state 0.90 eV above the lowest Sb_N(+3), which lies on site 2 of N's 2 kinds (3 Si at a mean 1.74 Å in the crystal)."]}, "run_times": ["HSE06 relaxation and search for lower electronic states in our DFT code, 3 runs (168 atoms): 16 to 26 s each on one H200.", "HSE06 relaxation and search for lower electronic states in our DFT code (168 atoms): 21 s on one H100.", "HSE06 in our DFT code: both charges' relaxations, the points of both curves, and the searches for lower electronic states (168 atoms): 120 s on one H200.", "HSE06 relaxation of the perfect supercell, and band edges in the primitive cell, in our DFT code (168 atoms): 27 s on one H200.", "HSE06 electron–phonon couplings with the band edges in our DFT code (168 atoms): 78 s on one H200.", "DD-r²SCAN in our DFT code: both charges' relaxations, the points of both curves, and the searches for lower electronic states (168 atoms): 159 s on one H200.", "DD-r²SCAN relaxation of the perfect supercell, and band edges in the primitive cell, in our DFT code (168 atoms): 17 s on one H200.", "HISS in our DFT code: both charges' relaxations, the points of both curves, and the searches for lower electronic states (168 atoms): 192 s on one H200.", "HISS relaxation of the perfect supercell, and band edges in the primitive cell, in our DFT code (168 atoms): 37 s on one H200.", "r²SCAN in our DFT code: both charges' relaxations, the points of both curves, and the searches for lower electronic states (168 atoms): 555 s on 32 vCPUs (AMD EPYC).", "r²SCAN relaxation of the perfect supercell, and band edges in the primitive cell, in our DFT code (168 atoms): 12 s on 32 vCPUs (AMD EPYC)."]}